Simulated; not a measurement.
{"formula": "BiZnO3", "space_group": "R3", "property": "Seebeck coefficient against doping and temperature", "of": {"carriers": "electrons"}, "method": {"name": "Boltzmann equation at a constant relaxation time, on HSE06's bands with spin–orbit coupling, as our own script fitted them to its levels and r²SCAN's", "program": "The DFT code and BoltzTraP2 26.3.1", "known_error": "In our tests on 16 doped crystals with gaps under 1 eV in r²SCAN, it missed 66 measured coefficients by 20 μV/K in the median, and nine in ten by under 70."}, "notes": ["BoltzTraP2 interpolated the bands from 225 k-points that symmetry leaves distinct, and misses further points near the edges by about 1 meV.", "Each mass is that of one parabolic band with as many electrons and the same conductivity or Seebeck coefficient.", "The values without an axis are for grains of all orientations side by side.", "While one sign of carrier conducts, the coefficient depends on how the relaxation time changes with energy, and not on its length. The second set of values has scattering in proportion to the density of states, which in doped crystals missed measurements by more, nearly always falling short, and sometimes had the wrong sign.", "The highest power factor is sought among the dopings of 10¹⁷ to 10²¹ per cm³ that give the coefficient the carriers' own sign, and leave the Fermi level within 0.5 eV of the gap.", "Doping only moves the Fermi level in the static crystal's bands, which is crude at 10²¹ per cm³. Phonon drag and polarons are left out, and whether the crystal can be so doped or so heated isn't calculated.", "The remaining notes are on the crystal's structure and ground state.", "The gap of an oxide of Zn, Cd, In or tetravalent Sn in r²SCAN is often half the real one."], "caution": "Some of these results are doubtful; see the notes after them.", "values": {"net_doping_per_cm3": [1e+18, 1e+19, 1e+20, 1e+21], "seebeck_coefficient_microvolt_per_K": {"300 K": [-486, -290, -119, -31], "600 K": [-579, -381, -194, -60], "900 K": [-632, -436, -243, -87]}, "seebeck_coefficient_with_scattering_by_density_of_states_microvolt_per_K": {"300 K": [-435, -242, -83, -15], "600 K": [-526, -330, -147, -31], "900 K": [-579, -382, -192, -46]}, "seebeck_coefficient_by_axis_microvolt_per_K": {"a": {"300 K": [-484, -288, -117, -31], "600 K": [-576, -379, -192, -60], "900 K": [-630, -433, -241, -85]}, "c": {"300 K": [-488, -293, -122, -31], "600 K": [-582, -385, -197, -61], "900 K": [-636, -439, -246, -88]}}, "conductivity_over_relaxation_time_1e18_per_ohm_m_s": {"300 K": [0.03, 0.29, 2.9, 25], "600 K": [0.028, 0.28, 2.8, 25], "900 K": [0.027, 0.27, 2.7, 24]}, "conductivity_over_relaxation_time_by_axis_1e18_per_ohm_m_s": {"a": {"300 K": [0.025, 0.25, 2.4, 20], "600 K": [0.024, 0.24, 2.3, 20], "900 K": [0.022, 0.22, 2.2, 19]}, "c": {"300 K": [0.038, 0.38, 3.8, 35], "600 K": [0.038, 0.38, 3.7, 34], "900 K": [0.037, 0.37, 3.7, 33]}}, "undoped_seebeck_coefficient_microvolt_per_K": {"900 K": -441}, "undoped_seebeck_coefficient_with_scattering_by_density_of_states_microvolt_per_K": {"900 K": -799}, "undoped_seebeck_coefficient_by_axis_microvolt_per_K": {"a": {"900 K": -422}, "c": {"900 K": -464}}, "undoped_conductivity_over_relaxation_time_1e18_per_ohm_m_s": {"900 K": 0.0014}, "undoped_conductivity_over_relaxation_time_by_axis_1e18_per_ohm_m_s": {"a": {"900 K": 0.0012}, "c": {"900 K": 0.0019}}, "undoped_carriers_of_each_sign_per_cm3": {"900 K": 3.9e+16}, "fermi_level_above_the_conduction_band_bottom_eV": {"300 K": [-0.08, -0.02, 0.07, 0.34], "600 K": [-0.22, -0.1, 0.04, 0.34], "900 K": [-0.38, -0.2, 0.0, 0.32]}, "conductivity_mass_in_electron_masses": {"300 K": [0.95, 0.96, 0.98, 1.1], "600 K": [0.99, 1.0, 1.0, 1.1], "900 K": [1.0, 1.0, 1.1, 1.2]}, "seebeck_mass_in_electron_masses": {"300 K": [0.94, 0.94, 0.96, 1.0], "600 K": [0.97, 0.97, 0.98, 1.0], "900 K": [0.99, 0.99, 0.99, 1.0]}, "highest_power_factor_over_relaxation_time_1e10_W_per_m_K2_s": {"300 K": 4.1, "600 K": 12, "900 K": 20}, "doping_at_that_power_factor_per_cm3": {"300 K": 8e+19, "600 K": 2e+20, "900 K": 4e+20}, "seebeck_coefficient_at_that_power_factor_microvolt_per_K": {"300 K": -131, "600 K": -133, "900 K": -139}, "gap_of_these_bands_eV": 1.46}, "structure": {"cell": {"a": 5.568, "c": 14.167}, "sites": [["Bi", "3a", 0, 0, 0], ["Bi", "3a", 0, 0, 0.2759], ["Zn", "3a", 0, 0, 0.4895], ["Zn", "3a", 0, 0, 0.771], ["O", "9b", 0.0138, 0.3126, 0.8756], ["O", "9b", 0.0292, 0.6181, 0.0458]], "relaxed_in": "r²SCAN", "starting_structure": "a calculated one from the Alexandria database"}, "ground_state": {"method": "r²SCAN", "program": "dft", "energy_above_hull_meV_per_atom": 116, "magnetic_order": "none"}, "notes_on_the_results": {"notes": ["The bands are r²SCAN's, corrected by a fit to HSE06's own levels at 54 k-points. Near the edges the fit misses a point that is left out of it by about 2 meV, on average.", "The bands have a gap of 1.46 eV, against a gap of 0.81 eV in r²SCAN with spin–orbit coupling.", "Within 0.3 eV of their bottom, the conduction bands have minima at Γ (one valley).", "The undoped values hang on the gap, and the coefficient above all on the assumption that electrons and holes have the same relaxation time. At 900 K they hold only for a perfect crystal, since a real one's defects can outnumber so few carriers. At 900 K the coefficient can be tens of μV/K off, since the sums count no state over 18 kT from the Fermi level. At 300 and 600 K the gap is too wide for the sums to give them.", "The remaining notes are on the crystal's structure and ground state.", "Another structure of this formula, one from the Materials Project in space group P2_1/c, lies 21 meV per atom below the crystal."]}, "run_times": {"this_property": ["r²SCAN+SOC single point with band energies, 5 runs (10 atoms, 162 k-points): from 9 s (bands at 4 k-points) to 21 s (bands at 106 k-points) on 16 vCPUs (AMD EPYC), summing to 72 s.", "Gaussian-process model of a hybrid's correction to the bands, 3 runs: 1 to 2 s each on 4 vCPUs (AMD EPYC), summing to 5 s.", "HSE06+SOC single point with band energies, 2 runs (10 atoms, 3×3×3 k-mesh, light settings): 1.7 min (bands at 20 k-points) and 2.4 min (bands at 28 k-points) on 16 vCPUs (AMD EPYC).", "BoltzTraP2, band interpolation and Boltzmann transport (10 atoms, 4 bands, 225 irreducible k-points): 4 s on 4 vCPUs (AMD EPYC).", "BoltzTraP2, band interpolation and search for valleys (10 atoms, 4 bands, 225 irreducible k-points): 3 s on 4 vCPUs (AMD EPYC).", "Together these used 86 vCPU-minutes."]}}